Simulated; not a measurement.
{"formula": "Li2MnSiS4", "space_group": "Pna2_1", "property": "refractive index and optical absorption", "method": {"name": "r²SCAN by independent particles, moved to HSE06's gap, without excitons, local fields, phonons or spin–orbit coupling", "program": "dft", "known_error": "We have no test on magnets, and in our tests on 54 other crystals with direct gaps over 1.2 eV, it missed the refractive index measured below the gap by 3% on average."}, "notes": ["In a magnet one shift for all transitions is crude, and those within an ion's own shell, which colour many such crystals, are missing.", "The onsets share the error of HSE06's gap. In our tests on eight chalcogenides of divalent manganese, HSE06 missed the measured gap by 0.3 eV on average, and was about 1 eV too narrow in the one oxide.", "The remaining notes are on the crystal's structure and ground state.", "r²SCAN can choose the wrong magnetic order, or give one to a crystal that really has none."], "caution": "The crystal's structure or ground state is in some doubt; see the notes after the results.", "structure": {"cell": {"a": 13.192, "b": 7.808, "c": 6.246}, "sites": [["Li", "4a", 0.0764, 0.2435, 0], ["Li", "4a", 0.1611, 0.999, 0.4941], ["Mn", "4a", 0.1617, 0.49, 0.4926], ["Si", "4a", 0.089, 0.7433, 0.9934], ["S", "4a", 0.0634, 0.2456, 0.6064], ["S", "4a", 0.093, 0.7441, 0.652], ["S", "4a", 0.1625, 0.5171, 0.1055], ["S", "4a", 0.1628, 0.9693, 0.1064]], "relaxed_in": "r²SCAN", "starting_structure": "a guess, made by putting other elements into another crystal's structure, and relaxing or resizing it with learned potentials"}, "values": {"refractive_index_at_long_wavelengths": 2.06, "electronic_permittivity": 4.23, "refractive_index_at_589_nm": 2.12, "refractive_index_at_589_nm_by_polarisation": {"along a": 2.12, "along b": 2.1, "along c": 2.13}, "birefringence_at_long_wavelengths": 0.024, "birefringence_at_589_nm": 0.029, "abbe_number": 25, "onset_of_direct_absorption_at_1_per_μm_eV": 4.14, "onset_above_band_gap_eV": 0.31, "onset_of_direct_absorption_at_10_per_μm_eV": 4.58, "direct_absorption_at_589_nm_per_μm": 0, "efficiency_of_an_ideal_solar_cell_0.5_μm_thick_by_direct_absorption_percent": 0.0}, "ground_state": {"method": "r²SCAN", "program": "dft", "energy_above_hull_meV_per_atom": 0, "magnetic_order": "antiferromagnetic"}, "notes_on_the_results": {"notes": ["Every transition is moved up by 1.16 eV, which makes the least direct gap 3.84 eV, as in HSE06. That is also its band gap.", "The transition across r²SCAN's least direct gap is forbidden or nearly so: its Kane energy 2|p|²/m is under 0.01 eV. The first transition at that point whose mean Kane energy is 1 eV or more lies 1.52 eV higher.", "Direct absorption that is under 1 per μm, but can still matter in a thick piece, begins at the least direct gap of 3.84 eV.", "Some polarisation reaches 1 per μm at 4.11 eV, and at 4.23 eV all of them do, a spread of 0.11 eV. By axis, it is first reached at 4.11 eV along a, 4.19 eV along b and 4.22 eV along c.", "Up to 11 eV, the mean ε₂, smoothed by 0.1 eV, has peaks of 6.9 at 8.2 eV and 6.7 at 9.7 eV.", "The remaining notes are on the crystal's structure and ground state.", "Without a U, the gap in r²SCAN of a compound with moments on an open d shell can be several times too narrow."]}, "run_times": {"this_property": ["HSE06 single point with band energies (64 atoms, 4 k-points, bands at 3 k-points, spin-polarised): 2.3 min on 32 vCPUs (Intel Xeon).", "r²SCAN single point with independent-particle optics (64 atoms, 32 k-points, 481 bands, k·p interpolation between the k-points, spin-polarised): 4.3 min on 16 vCPUs (AMD EPYC).", "r²SCAN single point with independent-particle optics (64 atoms, 32 k-points, 1 k-point for the optics, 154 empty bands, spin-polarised): 3.8 min on 16 vCPUs (AMD EPYC).", "Together these used 3.4 vCPU-hours."]}}